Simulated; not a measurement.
{"material": "amorphous Hf₀.₉Sc₀.₁O₁.₉₅ on monolayer MoS₂", "family": "amorphous insulators on monolayer channels", "design": {"channel": "MoS2", "host": "Hf", "guest": "Sc", "share": 0.1, "nitrogen": 0}, "what": "one cell of amorphous Hf₀.₉Sc₀.₁O₁.₉₅", "formula": "Hf32Sc4O70", "method": "Quenched from the melt with the learned potential PET-MAD, which also gave the vibrations, and relaxed with its cell in r²SCAN (our DFT code). The gap with vibrations is from one snapshot, so its difference from the gap at rest is noisy. A gap is at Γ. It passes over one filled level for every 20 anions, and up to as many empty ones that are spread over fewer than ten atoms. The optical permittivity is from r²SCAN in VASP.", "check_against_measurements": {"summary": "This method failed its check, against 20 barriers for holes by photoemission on MoS₂ and WS₂ of one or more layers. A change of insulator was 1.31 eV off (root mean square), where 0.5 was allowed and predicting no change gives 1.28. The values were 1.0 eV off, and the worst, one each of TiO₂ and ZnO, 2.5 eV. Three changes of channel on silica were 0.95 eV off, against 0.57. Six conduction edges by internal photoemission were from 0.4 eV too low to 1.4 eV too high. These figures are from before hydrogen was tethered to the anions in the melt. The channel's gap, which the barrier for electrons subtracts, is unchecked, as are the density, the permittivity and the bonds.", "properties": {}}, "caveats": ["By our own rule, a cell is partly crystallised if its cations' strongest Bragg peak is over half a perfect crystal's. Glassy ones have 0.15 to 0.4 of it, and some lie between.", "The hybrid's gaps of these glasses can miss those of real films by about 2 eV either way. Silica's is 9.9 eV against a measured 8.9 (Afanas'ev and Stesmans, 2000)."], "quench_ps": 14.4, "partly_crystallised": false, "density_g_cm3": 8.565, "optical_permittivity_zz": 4.099, "gap_ev": {"r2scan": 4.57, "hse06": 5.692, "dielectric_dependent_pbe0": 6.397, "dielectric_dependent_pbe0_with_vibrations": 6.291}, "cations": {"Hf": {"anions_around": 6.562, "median_bond_angstrom": 2.115}, "Sc": {"anions_around": 6.5, "median_bond_angstrom": 2.123}}, "largest_force_left_ev_angstrom": 0.028, "structure_from_learned_potential": {"lattice_angstrom": [[11.066, 0.0, 0.0], [0.0, 11.066, 0.0], [0.0, 0.0, 11.066]], "sites_fractional": [["Hf", 0.9632, 0.8729, 0.1376], ["O", 0.5707, 0.6318, 0.3331], ["O", 0.0201, 0.0087, 0.3837], ["Hf", 0.863, 0.1121, 0.3722], ["O", 0.671, 0.1199, 0.4136], ["O", 0.7535, 0.3017, 0.7065], ["O", 0.91, 0.8743, 0.724], ["Sc", 0.7396, 0.2337, 0.0647], ["O", 0.5414, 0.0694, 0.8932], ["O", 0.7334, 0.8332, 0.0256], ["O", 0.8235, 0.9502, 0.2463], ["O", 0.0565, 0.144, 0.568], ["O", 0.4696, 0.9417, 0.7085], ["O", 0.5762, 0.1223, 0.164], ["Hf", 0.6227, 0.0285, 0.5669], ["Hf", 0.9969, 0.5166, 0.0206], ["Sc", 0.1209, 0.6665, 0.2292], ["O", 0.3859, 0.7808, 0.2803], ["Hf", 0.7401, 0.4621, 0.7899], ["Hf", 0.5931, 0.2117, 0.7972], ["O", 0.4765, 0.6226, 0.5299], ["Hf", 0.5341, 0.4392, 0.0042], ["Hf", 0.6145, 0.2725, 0.3141], ["O", 0.905, 0.8131, 0.4983], ["O", 0.9386, 0.633, 0.6479], ["O", 0.5278, 0.1754, 0.6262], ["O", 0.5518, 0.3612, 0.4659], ["Hf", 0.054, 0.3315, 0.4973], ["O", 0.6959, 0.5736, 0.6552], ["O", 0.9725, 0.4677, 0.3972], ["O", 0.1329, 0.8442, 0.1936], ["O", 0.4492, 0.2786, 0.9626], ["Hf", 0.1638, 0.1679, 0.7222], ["Hf", 0.4954, 0.7907, 0.4284], ["O", 0.6859, 0.3254, 0.9223], ["Sc", 0.7775, 0.7915, 0.3552], ["O", 0.663, 0.839, 0.532], ["O", 0.9106, 0.5031, 0.8499], ["O", 0.2341, 0.8533, 0.9556], ["Hf", 0.979, 0.6352, 0.4664], ["Hf", 0.1336, 0.1074, 0.2564], ["O", 0.6112, 0.3491, 0.1453], ["Hf", 0.593, 0.7306, 0.951], ["Hf", 0.7988, 0.9412, 0.8723], ["Hf", 0.3316, 0.9537, 0.6028], ["Sc", 0.2414, 0.3915, 0.2463], ["O", 0.3425, 0.0426, 0.042], ["Hf", 0.2677, 0.6672, 0.9143], ["O", 0.5, 0.8739, 0.0575], ["O", 0.115, 0.5082, 0.5619], ["Hf", 0.3064, 0.8846, 0.1475], ["Hf", 0.4243, 0.6068, 0.2176], ["Hf", 0.6297, 0.529, 0.475], ["O", 0.2651, 0.5848, 0.7213], ["Hf", 0.0006, 0.9529, 0.5586], ["O", 0.0066, 0.2417, 0.3149], ["O", 0.0261, 0.3292, 0.6873], ["O", 0.617, 0.8619, 0.2925], ["O", 0.3911, 0.4355, 0.1479], ["O", 0.9599, 0.8991, 0.9539], ["O", 0.7907, 0.2196, 0.2416], ["O", 0.2903, 0.1355, 0.5842], ["O", 0.2527, 0.0199, 0.795], ["O", 0.874, 0.3908, 0.0861], ["O", 0.73, 0.4244, 0.3417], ["O", 0.7649, 0.063, 0.0108], ["O", 0.2794, 0.6721, 0.1053], ["O", 0.3921, 0.5279, 0.9164], ["O", 0.3317, 0.7882, 0.5252], ["Hf", 0.0677, 0.5405, 0.7417], ["O", 0.7316, 0.0749, 0.7448], ["O", 0.6982, 0.7996, 0.7996], ["O", 0.0286, 0.0443, 0.135], ["O", 0.3052, 0.5371, 0.3474], ["O", 0.0866, 0.4791, 0.1827], ["O", 0.5378, 0.3914, 0.7656], ["O", 0.782, 0.6375, 0.4604], ["O", 0.9341, 0.7203, 0.2837], ["O", 0.4293, 0.2434, 0.3109], ["O", 0.227, 0.235, 0.1576], ["O", 0.0057, 0.0825, 0.782], ["O", 0.4302, 0.7611, 0.8696], ["O", 0.1068, 0.7157, 0.8149], ["O", 0.1417, 0.6872, 0.4154], ["Hf", 0.4044, 0.194, 0.1158], ["Hf", 0.7852, 0.7437, 0.6414], ["O", 0.1482, 0.8986, 0.6404], ["O", 0.2148, 0.2984, 0.4119], ["O", 0.654, 0.5619, 0.9104], ["O", 0.2866, 0.0162, 0.2679], ["Hf", 0.8878, 0.3795, 0.2644], ["O", 0.5448, 0.6174, 0.0868], ["Hf", 0.3627, 0.4296, 0.7655], ["Hf", 0.388, 0.2667, 0.4925], ["Hf", 0.8827, 0.1858, 0.6657], ["Hf", 0.0949, 0.8953, 0.8286], ["O", 0.0016, 0.6838, 0.0702], ["O", 0.875, 0.2617, 0.4937], ["O", 0.1424, 0.5103, 0.9155], ["O", 0.2516, 0.2982, 0.7978], ["Hf", 0.408, 0.9522, 0.8882], ["O", 0.47, 0.974, 0.4763], ["O", 0.3455, 0.4171, 0.5798], ["Hf", 0.2864, 0.603, 0.5223], ["Hf", 0.6501, 0.9573, 0.1426], ["O", 0.8334, 0.0407, 0.5477]]}, "structure_after_r2scan": {"lattice_angstrom": [[10.921, -0.157, -0.057], [-0.157, 11.047, 0.1], [-0.057, 0.1, 11.269]], "sites_fractional": [["Hf", 0.9543, 0.8694, 0.1335], ["O", 0.5755, 0.6391, 0.3353], ["O", 0.0221, 0.014, 0.3879], ["Hf", 0.8623, 0.1151, 0.3734], ["O", 0.6723, 0.1204, 0.4132], ["O", 0.765, 0.3037, 0.7175], ["O", 0.9135, 0.8742, 0.7229], ["Sc", 0.7324, 0.2343, 0.0653], ["O", 0.5374, 0.079, 0.8893], ["O", 0.7437, 0.8332, 0.0317], ["O", 0.8241, 0.9498, 0.2466], ["O", 0.0596, 0.1478, 0.5708], ["O", 0.473, 0.9391, 0.7101], ["O", 0.5784, 0.1201, 0.1631], ["Hf", 0.627, 0.0273, 0.5657], ["Hf", 0.9913, 0.5163, 0.0161], ["Sc", 0.1132, 0.6647, 0.2296], ["O", 0.3832, 0.7855, 0.2794], ["Hf", 0.7302, 0.4637, 0.7941], ["Hf", 0.6026, 0.2086, 0.7863], ["O", 0.4765, 0.6233, 0.5259], ["Hf", 0.5258, 0.4363, 0.0173], ["Hf", 0.6167, 0.2742, 0.3156], ["O", 0.9063, 0.8137, 0.4974], ["O", 0.9405, 0.6337, 0.6473], ["O", 0.535, 0.1733, 0.62], ["O", 0.552, 0.3631, 0.4633], ["Hf", 0.0562, 0.335, 0.4966], ["O", 0.693, 0.5741, 0.6566], ["O", 0.977, 0.4703, 0.3933], ["O", 0.1287, 0.8415, 0.1866], ["O", 0.4334, 0.2806, 0.9893], ["Hf", 0.1697, 0.164, 0.7218], ["Hf", 0.4934, 0.7948, 0.4274], ["O", 0.6734, 0.3239, 0.9237], ["Sc", 0.7741, 0.789, 0.3547], ["O", 0.6636, 0.8377, 0.5332], ["O", 0.9063, 0.5045, 0.8479], ["O", 0.2378, 0.8469, 0.9524], ["Hf", 0.9782, 0.6344, 0.4686], ["Hf", 0.1302, 0.1059, 0.2567], ["O", 0.6141, 0.351, 0.1509], ["Hf", 0.5987, 0.7287, 0.9544], ["Hf", 0.8051, 0.944, 0.8728], ["Hf", 0.3344, 0.9508, 0.6044], ["Sc", 0.2377, 0.3942, 0.2459], ["O", 0.3408, 0.0359, 0.0353], ["Hf", 0.2697, 0.6612, 0.9148], ["O", 0.5047, 0.8743, 0.054], ["O", 0.1122, 0.512, 0.5614], ["Hf", 0.3029, 0.8811, 0.1404], ["Hf", 0.4255, 0.6136, 0.2191], ["Hf", 0.6293, 0.5308, 0.4744], ["O", 0.2643, 0.5829, 0.72], ["Hf", 0.0003, 0.9551, 0.5585], ["O", 0.0063, 0.2438, 0.3159], ["O", 0.0301, 0.3325, 0.6855], ["O", 0.615, 0.8677, 0.2946], ["O", 0.3902, 0.4449, 0.157], ["O", 0.9665, 0.9009, 0.9517], ["O", 0.7906, 0.2214, 0.2418], ["O", 0.2943, 0.1327, 0.5853], ["O", 0.2553, 0.0158, 0.7945], ["O", 0.868, 0.3894, 0.0828], ["O", 0.7348, 0.4268, 0.3419], ["O", 0.7646, 0.0643, 0.0063], ["O", 0.2792, 0.6724, 0.1047], ["O", 0.3916, 0.5226, 0.914], ["O", 0.3305, 0.7871, 0.5263], ["Hf", 0.0655, 0.5357, 0.7407], ["O", 0.7338, 0.0721, 0.742], ["O", 0.7048, 0.7984, 0.8047], ["O", 0.0245, 0.0425, 0.1379], ["O", 0.3019, 0.5413, 0.347], ["O", 0.078, 0.4781, 0.1811], ["O", 0.5388, 0.3847, 0.7553], ["O", 0.784, 0.6366, 0.4638], ["O", 0.9292, 0.7224, 0.2815], ["O", 0.4299, 0.2379, 0.3149], ["O", 0.2212, 0.2383, 0.1614], ["O", 0.0051, 0.0848, 0.7813], ["O", 0.4356, 0.7581, 0.8718], ["O", 0.1089, 0.7118, 0.8138], ["O", 0.1402, 0.6902, 0.4115], ["Hf", 0.3953, 0.1788, 0.1279], ["Hf", 0.7865, 0.7441, 0.6436], ["O", 0.1487, 0.9001, 0.64], ["O", 0.2159, 0.2999, 0.4112], ["O", 0.6483, 0.5599, 0.9137], ["O", 0.2895, 0.0224, 0.252], ["Hf", 0.8911, 0.3832, 0.2597], ["O", 0.5483, 0.62, 0.0918], ["Hf", 0.3659, 0.4315, 0.7604], ["Hf", 0.3876, 0.2676, 0.4914], ["Hf", 0.8872, 0.1881, 0.6664], ["Hf", 0.0975, 0.8886, 0.8264], ["O", 0.9925, 0.6809, 0.0691], ["O", 0.8767, 0.2627, 0.4956], ["O", 0.1395, 0.5083, 0.9159], ["O", 0.2587, 0.2951, 0.796], ["Hf", 0.411, 0.9497, 0.8871], ["O", 0.4699, 0.9742, 0.478], ["O", 0.3429, 0.4162, 0.5778], ["Hf", 0.2847, 0.6025, 0.5191], ["Hf", 0.6524, 0.9576, 0.1425], ["O", 0.834, 0.0412, 0.5484]]}, "run_times": ["r²SCAN and HSE06 on the channel in our DFT code, 2 runs (3 to 12 atoms): 8 to 30 s each on 16 vCPUs (AMD EPYC, Intel Xeon).", "melt, quench and vibrations of the glass with PET-MAD, 6 runs (106 atoms): 2,211 to 2,326 s each on 4 vCPUs (AMD EPYC).", "r²SCAN relaxation of the glass in our DFT code, 6 runs (106 atoms): 157 to 809 s each on 16 vCPUs (AMD EPYC, Intel Xeon).", "levels of the glass in our DFT code, once with HSE06 and twice with dielectric-dependent PBE0, 6 runs (106 atoms): 526 to 819 s each on 16 vCPUs (AMD EPYC, Intel Xeon).", "melt and quench of the film with PET-MAD, 16 runs (124 atoms): 1,875 to 2,293 s each on 4 vCPUs (AMD EPYC).", "relaxation of the sheet on the film with PET-MAD and D3, 16 runs (160 atoms): 448 to 923 s each on 4 vCPUs (AMD EPYC).", "r²SCAN+rVV10 relaxation of the stack in our DFT code, 16 runs (160 atoms): 98 to 421 s each on 16 vCPUs (AMD EPYC, Intel Xeon)."]}